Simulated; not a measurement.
{"formula": "La4Pd3Sb8", "space_group": "P-4m2", "property": "electric field gradients and quadrupole couplings", "method": {"name": "r²SCAN+rVV10", "program": "our DFT code", "known_error": "In our tests on 74 crystals, 83 quadrupole couplings of various elements lay typically 10% from the measured ones, and within 25% four times in five, though small ones can be far off."}, "notes": ["The gradients are for atoms at rest. Vzz is the tensor's principal value of largest size. A coupling is the size of eQVzz/h, for the isotope's tabulated quadrupole moment Q (Stone, IAEA, INDC(NDS)-0833, 2021). A site's number counts its element's sites in the structure's order.", "Spin–orbit coupling is left out, which can move the gradients at and beside Sb. In our tests it moved some heavy elements' by next to nothing, and Bi's in Bi₂Se₃ by over half."], "caution": "Some of these results are doubtful; see the notes after them.", "structure": {"cell": {"a": 4.488, "c": 20.042}, "sites": [["La", "2g", 0, 0.5, 0.1267], ["La", "2g", 0, 0.5, 0.6181], ["Pd", "1a", 0, 0, 0], ["Pd", "1b", 0.5, 0.5, 0], ["Pd", "1c", 0.5, 0.5, 0.5], ["Sb", "2e", 0, 0, 0.2528], ["Sb", "2f", 0.5, 0.5, 0.2535], ["Sb", "2g", 0, 0.5, 0.4335], ["Sb", "2g", 0, 0.5, 0.9271]], "relaxed_in": "r²SCAN+rVV10", "starting_structure": "a calculated one from the Alexandria database"}, "values": {"sites": {"La1": {"Vzz_1e21_V_per_m2": -2.33, "asymmetry": 0.26, "isotope": "139La", "quadrupole_coupling_size_MHz": 11.6, "highest_NQR_line_MHz": 2.47}, "La2": {"Vzz_1e21_V_per_m2": 0.68, "asymmetry": 0.08, "isotope": "139La", "quadrupole_coupling_size_MHz": 3.37, "highest_NQR_line_MHz": 0.722}, "Pd1": {"Vzz_1e21_V_per_m2": 3.09, "asymmetry": 0.0, "isotope": "105Pd", "quadrupole_coupling_size_MHz": 49.4, "highest_NQR_line_MHz": 14.8}, "Pd2": {"Vzz_1e21_V_per_m2": 3.13, "asymmetry": 0.0, "isotope": "105Pd", "quadrupole_coupling_size_MHz": 50.0, "highest_NQR_line_MHz": 15.0}, "Pd3": {"Vzz_1e21_V_per_m2": 4.05, "asymmetry": 0.0, "isotope": "105Pd", "quadrupole_coupling_size_MHz": 64.6, "highest_NQR_line_MHz": 19.4}, "Sb1": {"Vzz_1e21_V_per_m2": -41.0, "asymmetry": 0.01, "Vzz_axis": "along c", "isotope": "121Sb", "quadrupole_coupling_size_MHz": 539, "highest_NQR_line_MHz": 162}, "Sb2": {"Vzz_1e21_V_per_m2": -41.2, "asymmetry": 0.04, "Vzz_axis": "along c", "isotope": "121Sb", "quadrupole_coupling_size_MHz": 541, "highest_NQR_line_MHz": 162}, "Sb3": {"Vzz_1e21_V_per_m2": 13.9, "asymmetry": 0.47, "Vzz_axis": "along c", "isotope": "121Sb", "quadrupole_coupling_size_MHz": 182, "highest_NQR_line_MHz": 52.5}, "Sb4": {"Vzz_1e21_V_per_m2": 9.59, "asymmetry": 0.05, "Vzz_axis": "along c", "isotope": "121Sb", "quadrupole_coupling_size_MHz": 126, "highest_NQR_line_MHz": 37.8}}}, "ground_state": {"method": "r²SCAN+rVV10", "program": "our DFT code", "energy_above_hull_meV_per_atom": 24, "magnetic_order": "none"}, "notes_on_the_results": {"notes": ["By Löwdin's projections, Sb1's p orbital along the axis of Vzz holds 1.39 electrons, and the two across it 1.00 each on average; Sb2's p orbital along the axis of Vzz holds 1.38 electrons, and the two across it 0.99 each on average; Sb3's p orbital along the axis of Vzz holds 1.14 electrons, and the two across it 1.23 each on average. These counts move charge from anions to cations, so they compare only between sites with like neighbours, and to about 0.03 electron. In our tests such counts followed large changes of a gradient, but not always those of about 10%.", "The gradient at Pd1, Pd2 and Pd3 is what is left of large parts that cancel. In our repeats of gradients over 0.3 × 10²¹ V/m² that passed our other checks, our DFT code's and VASP's sizes differed by over a quarter at 3 of 36 sites of Pd and 12 of 55 of Pt.", "At La1, La2, Pd1, Pd2 and Pd3, a coarser mesh of k-points may change the gradient by up to a quarter, or by 0.04 × 10²¹ V/m² where it is small."]}, "run_times": {"this_property": ["Our DFT code, r²SCAN+rVV10 single point with electric field gradients, 2 runs (15 atoms): 26 s (256 k-points) and 42 s (484 k-points) on 16 vCPUs (AMD EPYC).", "Our DFT code, r²SCAN+rVV10 single point (15 atoms, 256 k-points): 44 s on 16 vCPUs (AMD EPYC).", "Together these used 30 vCPU-minutes."]}}